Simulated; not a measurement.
{"material": "amorphous SiO₂/largely crystalline HfO₂ with an oxide layer of 75% Y and 25% Li", "family": "dipole layers between amorphous silica and largely crystalline hafnia", "design": {"dopant": "Li", "codopant": "Y", "share": 75}, "added_cations_1e14_per_cm2": {"Li": 1.81, "Y": 5.44}, "method": "Learned potentials made this structure. NEP89 quenched the two films, and PET-MAD relaxed them, and then, with every mass set to 25 u, melted the middle of the stack at 5000 K, held it at 3200 K for 4.5 ps, cooled it to 1400 K in 9 ps and then to 100 K, and relaxed it. r²SCAN at 500 eV (PAW, Γ point, dipole correction) then relaxed it for up to 12 steps, towards 0.12 eV/Å. Atoms tagged 0 stayed where the potentials put them, and those tagged 2 moved as one body. The undoped stacks' and crystalline oxides' values were calculated beforehand in the DFT code, with the same PAW files. A threshold shift is the vacuum step of a blank, which is the same stack with a layer of HfO₂, less this stack's.", "check_against_measurements": "This method missed its check: for six elements, differences between mean shifts were 0.32 V off, where 0.25 was allowed and predicting no change gives 0.44. That supports a large change's direction, and not its size. The other quantities are unchecked. No measured shift was compared for Li. Measured with Y alone, in other stacks: −0.14 V for 0.1 nm of its oxide, and −0.22 V for 0.7 nm (Zheng et al., IEEE Transactions on Electron Devices, 2022).", "limits": "There is no silicon channel, gate metal or fixed charge, and the layer was put at the interface by hand. The potentials have no explicit long-range electrostatics. PET-MAD's energies favour large dipoles more than r²SCAN's do, so it probably exaggerates differences between layers. The slab's free faces can set its gap. The melt's height is fixed by an assumed volume for each oxide, which the added thickness mostly repeats.", "note": "This is one small glass. Its step scatters from glass to glass by 0.6 to 1.2 V, depending on the layer, so only the mean of many is a prediction. A state's shares are as the DFT code divides it among the atoms, and another division would give other shares.", "zero_of_the_shifts": "The blank only adds HfO₂ to HfO₂, which should shift nothing, yet its vacuum step lies 0.26 ± 0.05 V from that of the stack with no layer, for an unknown cause. So the zero of these shifts is unsure by about that much, and those from the blank were mostly more negative than the measured ones.", "threshold_shift_of_all_cells_V": {"mean": -0.529, "standard_error": 0.073, "cells": 128, "mean_from_the_stack_with_no_layer": -0.265}, "r2SCAN": {"vacuum_step_hafnia_less_silica_eV": -0.477, "slab_gap_eV": 3.905, "highest_filled_state_shares": {"O": 0.93, "Si": 0.01, "Hf": 0.06, "Y": 0.0, "Li": 0.0}, "lowest_empty_state_shares": {"O": 0.43, "Si": 0.01, "Hf": 0.48, "Y": 0.08, "Li": 0.0}, "threshold_shift_V": -1.226, "largest_force_left_eV_per_angstrom": 0.059, "dopants": {"Li": {"effective_coordination_number": 3.03, "oxygen_bond_angstrom": 1.978, "share_of_its_oxygens_on_Si": 0.83, "share_of_its_oxygens_on_Hf": 0.33}, "Y": {"effective_coordination_number": 5.1, "oxygen_bond_angstrom": 2.248, "share_of_its_oxygens_on_Si": 0.5, "share_of_its_oxygens_on_Hf": 0.54}}, "Si_O_Si_bridges": 41, "oxygens_on_one_Si": 14, "O_O_bonds": 0}, "structure_from_the_learned_potentials": {"cell_angstrom": [10.5, 10.5, 29.0], "elements": "O O O O O Si Si Si Si O Si Si O O O O O O O O Si Si O O Si Si O O O O Si O O Si Si O O Si O O Si Si Si Si O Si O O O O O O Si Si O O O Si O O O O O Si O O O O O Si O O Hf O Hf Hf Hf Hf O O O O O O O O O O O Hf O O O O O O O O O O O O O O Hf Hf Hf O O O O O Hf Hf Hf O O O O O Hf Hf Hf Hf Hf Hf O Hf O Hf Hf O O O O O Hf Hf O O Hf O O O Y O Y O O O O O O O Y O Y Li Li O Y Y", "tags": "011010011110010011100101011000111100001111111011100001110000000000111001221111211121211221222121121212211212212121211212122122221122111121222112111111111111111111", "positions_angstrom": [[1.5, 6.109, 8.796], [10.393, 4.301, 12.055], [5.087, 0.741, 14.08], [9.453, 1.032, 5.469], [0.489, 1.816, 13.395], [4.208, 8.184, 6.474], [9.647, 2.476, 6.264], [1.031, 0.268, 13.367], [4.143, 10.347, 13.142], [4.344, 10.2, 11.496], [7.044, 4.547, 9.674], [3.072, 6.487, 8.662], [7.533, 4.379, 8.165], [9.907, 6.356, 10.303], [8.498, 3.562, 5.85], [2.8, 2.696, 7.788], [2.122, 1.542, 9.974], [4.738, 5.186, 11.971], [6.06, 6.864, 14.528], [9.347, 2.106, 7.827], [7.524, 4.675, 6.579], [9.328, 5.339, 11.448], [7.769, 8.031, 7.908], [6.078, 3.385, 10.184], [6.704, 9.218, 7.938], [0.245, 7.109, 9.157], [0.721, 10.475, 11.749], [3.265, 4.152, 5.704], [8.193, 6.123, 6.194], [9.105, 8.671, 5.668], [3.854, 3.924, 12.513], [6.587, 7.649, 17.605], [9.46, 0.377, 9.964], [6.251, 2.446, 11.528], [9.963, 10.041, 5.98], [0.976, 9.902, 5.461], [5.645, 8.907, 6.752], [2.952, 1.328, 8.653], [6.4, 0.978, 10.837], [1.248, 8.61, 17.694], [5.087, 6.383, 10.949], [5.72, 8.043, 13.502], [10.2, 9.583, 10.824], [7.401, 9.731, 15.002], [0.499, 8.604, 9.772], [2.338, 2.895, 6.231], [9.329, 8.746, 11.851], [3.743, 6.741, 10.137], [6.307, 5.982, 9.943], [3.351, 7.867, 7.827], [0.69, 3.065, 6.099], [9.98, 10.101, 7.602], [4.397, 5.188, 6.342], [5.245, 0.046, 10.175], [5.951, 9.252, 9.423], [5.783, 7.501, 11.923], [5.934, 4.643, 6.139], [2.359, 10.478, 6.076], [3.961, 5.355, 7.91], [3.424, 9.337, 5.654], [2.252, 0.192, 7.708], [2.692, 1.472, 5.481], [4.458, 0.77, 8.916], [8.807, 7.499, 6.801], [10.143, 7.243, 7.664], [4.354, 6.725, 5.727], [2.634, 0.336, 13.445], [8.378, 4.4, 10.545], [2.382, 3.601, 11.963], [9.003, 0.622, 8.384], [7.481, 0.161, 7.954], [4.297, 8.781, 13.677], [3.829, 4.959, 23.11], [4.979, 3.208, 23.535], [8.733, 4.994, 19.533], [5.293, 0.86, 16.146], [3.665, 4.563, 16.051], [0.014, 1.627, 19.38], [10.228, 3.218, 23.539], [9.011, 2.986, 19.734], [6.118, 9.556, 15.96], [6.754, 10.194, 19.775], [2.536, 3.216, 23.486], [6.475, 6.537, 19.955], [5.299, 4.959, 21.721], [9.928, 3.772, 15.328], [0.016, 4.98, 18.409], [5.298, 8.461, 21.719], [10.225, 10.217, 23.534], [7.448, 8.286, 19.218], [7.783, 10.215, 23.484], [7.825, 8.465, 21.527], [5.3, 1.462, 21.716], [7.868, 0.777, 15.123], [2.534, 10.212, 23.482], [0.605, 10.253, 19.946], [1.324, 6.79, 19.893], [2.578, 1.468, 21.527], [6.412, 1.747, 17.497], [2.576, 8.466, 21.522], [1.345, 3.142, 19.816], [4.976, 10.211, 23.532], [4.973, 6.709, 23.534], [6.887, 4.446, 15.136], [7.023, 6.123, 16.289], [1.164, 10.217, 22.009], [2.771, 2.123, 17.496], [7.827, 4.963, 21.529], [10.224, 6.714, 23.535], [6.979, 9.098, 13.514], [7.782, 6.718, 23.485], [9.1, 8.962, 18.257], [6.417, 3.212, 22.009], [7.337, 1.599, 19.193], [1.167, 3.218, 22.011], [0.795, 6.081, 14.586], [7.424, 4.98, 18.049], [7.828, 1.467, 21.528], [0.976, 1.299, 17.612], [7.786, 3.215, 23.486], [5.45, 5.024, 19.025], [3.826, 8.46, 23.107], [9.077, 8.464, 23.112], [2.065, 5.009, 19.253], [6.413, 6.711, 22.01], [9.08, 4.964, 23.113], [2.532, 6.716, 23.478], [3.832, 1.461, 23.11], [8.998, 0.993, 18.214], [0.143, 5.289, 16.382], [6.415, 10.213, 22.009], [0.048, 8.466, 21.722], [2.276, 5.922, 17.142], [6.297, 3.33, 19.877], [5.062, 5.59, 17.04], [8.555, 6.188, 12.595], [9.08, 1.466, 23.114], [0.15, 8.355, 19.37], [0.05, 1.47, 21.723], [2.578, 4.961, 21.525], [1.162, 6.715, 22.006], [4.196, 2.66, 16.092], [3.722, 0.376, 17.281], [0.048, 4.965, 21.72], [10.096, 10.131, 16.69], [7.434, 2.815, 12.525], [3.25, 7.708, 17.869], [3.808, 6.232, 19.323], [9.1, 6.978, 19.732], [3.603, 3.767, 18.449], [4.808, 2.651, 12.284], [3.496, 4.434, 14.049], [1.854, 3.604, 16.23], [0.421, 9.722, 14.413], [8.126, 2.847, 14.565], [8.687, 8.864, 15.44], [0.671, 2.323, 11.16], [7.762, 7.826, 11.55], [6.782, 5.363, 13.465], [9.022, 6.375, 16.005], [1.166, 3.957, 13.891], [9.764, 7.618, 13.994]]}, "structure_after_r2SCAN": {"cell_angstrom": [10.5, 10.5, 29.0], "elements": "O O O O O Si Si Si Si O Si Si O O O O O O O O Si Si O O Si Si O O O O Si O O Si Si O O Si O O Si Si Si Si O Si O O O O O O Si Si O O O Si O O O O O Si O O O O O Si O O Hf O Hf Hf Hf Hf O O O O O O O O O O O Hf O O O O O O O O O O O O O O Hf Hf Hf O O O O O Hf Hf Hf O O O O O Hf Hf Hf Hf Hf Hf O Hf O Hf Hf O O O O O Hf Hf O O Hf O O O Y O Y O O O O O O O Y O Y Li Li O Y Y", "tags": "011010011110010011100101011000111100001111111011100001110000000000111001221111211121211221222121121212211212212121211212122122221122111121222112111111111111111111", "positions_angstrom": [[1.5, 6.109, 8.796], [10.288, 4.237, 11.966], [5.029, 0.715, 13.963], [9.453, 1.032, 5.469], [0.397, 1.718, 13.257], [4.208, 8.184, 6.474], [9.647, 2.476, 6.264], [0.977, 0.193, 13.265], [4.06, 10.325, 13.048], [4.26, 10.16, 11.418], [6.946, 4.496, 9.641], [3.072, 6.487, 8.662], [7.533, 4.379, 8.165], [9.87, 6.286, 10.248], [8.498, 3.562, 5.85], [2.8, 2.696, 7.788], [2.097, 1.522, 9.952], [4.667, 5.09, 11.916], [5.932, 6.823, 14.374], [9.347, 2.106, 7.827], [7.524, 4.675, 6.579], [9.241, 5.311, 11.404], [7.769, 8.031, 7.908], [6.015, 3.284, 10.092], [6.704, 9.218, 7.938], [0.229, 7.068, 9.151], [0.771, 10.376, 11.652], [3.265, 4.152, 5.704], [8.193, 6.123, 6.194], [9.105, 8.671, 5.668], [3.729, 3.835, 12.414], [6.3, 7.583, 17.344], [9.461, 0.373, 9.951], [6.15, 2.395, 11.48], [9.963, 10.041, 5.98], [0.976, 9.902, 5.461], [5.645, 8.907, 6.752], [2.952, 1.328, 8.653], [6.38, 0.909, 10.843], [0.927, 8.503, 17.41], [4.999, 6.303, 10.909], [5.586, 8.009, 13.385], [10.189, 9.541, 10.776], [7.364, 9.659, 14.771], [0.49, 8.562, 9.744], [2.338, 2.895, 6.231], [9.286, 8.732, 11.784], [3.652, 6.729, 10.154], [6.158, 5.902, 9.849], [3.351, 7.867, 7.827], [0.69, 3.065, 6.099], [9.98, 10.101, 7.602], [4.397, 5.188, 6.342], [5.221, 0.009, 10.152], [5.936, 9.225, 9.403], [5.667, 7.453, 11.826], [5.934, 4.643, 6.139], [2.359, 10.478, 6.076], [3.961, 5.355, 7.91], [3.424, 9.337, 5.654], [2.252, 0.192, 7.708], [2.692, 1.472, 5.481], [4.458, 0.77, 8.916], [8.807, 7.499, 6.801], [10.143, 7.243, 7.664], [4.354, 6.725, 5.727], [2.574, 0.321, 13.419], [8.238, 4.393, 10.556], [2.261, 3.574, 11.837], [9.003, 0.622, 8.384], [7.481, 0.161, 7.954], [4.17, 8.755, 13.58], [3.564, 4.857, 22.798], [4.714, 3.106, 23.223], [8.565, 4.9, 19.293], [5.008, 0.735, 16.032], [3.468, 4.438, 15.966], [-0.229, 1.514, 19.084], [9.964, 3.115, 23.227], [8.78, 2.879, 19.471], [6.112, 9.605, 15.768], [6.47, 10.134, 19.446], [2.272, 3.113, 23.174], [6.231, 6.479, 19.676], [5.034, 4.857, 21.409], [9.742, 3.681, 15.155], [-0.157, 4.872, 18.253], [5.033, 8.358, 21.406], [9.96, 10.114, 23.222], [7.178, 8.219, 18.934], [7.518, 10.113, 23.172], [7.56, 8.362, 21.215], [5.035, 1.36, 21.404], [8.147, 0.568, 14.881], [2.269, 10.11, 23.169], [0.357, 10.148, 19.644], [1.147, 6.761, 19.551], [2.313, 1.365, 21.214], [6.316, 1.736, 17.08], [2.311, 8.364, 21.21], [1.202, 2.96, 19.443], [4.711, 10.109, 23.219], [4.708, 6.607, 23.222], [6.696, 4.396, 14.987], [6.888, 6.06, 16.1], [0.899, 10.115, 21.696], [2.516, 2.005, 17.422], [7.562, 4.861, 21.217], [9.96, 6.611, 23.223], [6.829, 9.085, 13.298], [7.517, 6.616, 23.172], [8.803, 8.918, 17.995], [6.152, 3.109, 21.697], [7.108, 1.523, 18.882], [0.902, 3.116, 21.698], [0.741, 5.946, 14.477], [7.253, 4.89, 17.844], [7.564, 1.364, 21.216], [0.745, 1.146, 17.329], [7.521, 3.113, 23.174], [5.251, 4.934, 18.784], [3.561, 8.358, 22.795], [8.812, 8.362, 22.8], [1.898, 4.914, 19.01], [6.148, 6.609, 21.698], [8.815, 4.861, 22.801], [2.267, 6.614, 23.165], [3.567, 1.359, 22.798], [8.762, 0.916, 17.929], [0.014, 5.164, 16.238], [6.15, 10.11, 21.697], [-0.217, 8.364, 21.41], [2.105, 5.837, 17.004], [6.035, 3.185, 19.577], [4.934, 5.423, 16.83], [8.496, 6.192, 12.533], [8.815, 1.364, 22.801], [-0.161, 8.269, 19.073], [-0.215, 1.368, 21.41], [2.312, 4.859, 21.212], [0.897, 6.613, 21.694], [3.872, 2.467, 15.948], [3.525, 0.247, 17.284], [-0.217, 4.863, 21.408], [9.842, 10.081, 16.394], [7.265, 2.82, 12.523], [2.885, 7.708, 17.901], [3.616, 6.117, 19.15], [8.85, 6.891, 19.449], [3.447, 3.708, 18.217], [4.652, 2.548, 12.128], [3.377, 4.281, 13.959], [1.62, 3.518, 16.155], [0.363, 9.616, 14.273], [7.906, 2.735, 14.597], [8.517, 8.617, 15.202], [0.567, 2.272, 11.056], [7.625, 8.015, 11.687], [6.61, 5.245, 13.326], [8.909, 6.247, 15.896], [1.031, 3.835, 13.784], [9.781, 7.499, 13.881]]}, "run_times": ["melt and quench of 2 cells with the learned potential PET-MAD, 64 runs (162 atoms): 1,920 to 5,790 s each on 4 vCPUs (AMD EPYC, Intel Xeon).", "r²SCAN relaxation, 128 runs (162 atoms): 92 to 1,271 s each on 16 vCPUs (AMD EPYC, Intel Xeon).", "HSE06 single point, 4 runs (162 atoms): 438 to 804 s each on 16 vCPUs (AMD EPYC, Intel Xeon)."]}